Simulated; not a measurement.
{"formula": "FeNbO4", "space_group": "I-4m2", "property": "relaxed structure and formation energy", "method": {"name": "r²SCAN+U (U = 2.5 eV on Fe)", "program": "dft", "known_error": "On oxides and halides with a U in our tests, it missed measured formation enthalpies by 0.03 eV per atom and volumes by 1% on average. Its competing phases and elements may have used any of our builds. Put on one zero, their energies agreed within 0.13 meV per atom in nine of ten, but about one magnetic run in fifty ended in another state."}, "notes": ["A learned potential took the relaxation's first steps, and DFT finished it. No distortion of lower symmetry was looked for, except any that an order of spins or orbitals brings, so the crystal may be unstable against one.", "The hull is built from a list of measured and predicted phases of these elements, in the same method. Most of those were relaxed by a learned potential and then loosely by DFT, which in a few left the potential's cell as it was.", "The energies of the metals with a U, and of O₂, F₂ and Cl₂, each have a shift that is fitted to measured formation enthalpies.", "A label such as O1 counts that element's sites, in the structure's order.", "The formation energy is relative to Fe's fitted energy, bcc Nb and O₂'s fitted energy.", "Its gap is called direct or indirect in the zone of the magnetic cell, which is twice as large as the crystal's primitive cell and folds its bands.", "In our tests on oxides, the gap in r²SCAN with a U missed measured ones by 0.5 eV on average, and was about as often too wide as too narrow.", "r²SCAN+U can choose the wrong magnetic order, or give one to a crystal that really has none."], "structure": {"cell": {"a": 3.867, "c": 9.918}, "sites": [["Fe", "2a", 0, 0, 0], ["Nb", "2c", 0, 0.5, 0.25], ["O", "4e", 0, 0, 0.2121], ["O", "4f", 0, 0.5, 0.0494]], "relaxed_in": "r²SCAN+U (U = 2.5 eV on Fe)", "before_relaxation": {"source": "a calculated one from the Materials Project", "space_group": "I-4m2", "cell": {"a": 3.917, "c": 10.073}, "sites": [["Fe", "2a", 0, 0, 0], ["Nb", "2c", 0, 0.5, 0.25], ["O", "4e", 0, 0, 0.21], ["O", "4f", 0, 0.5, 0.0494]]}}, "values": {"formation_energy_eV_per_atom": -2.431, "energy_above_hull_meV_per_atom": 43, "band_gap_eV": 1.93, "gap_is_direct": true, "least_direct_gap_eV": 1.93, "density_g_per_cm3": 4.76, "volume_Å3_per_atom": 12.36, "magnetic_order": "antiferromagnetic", "kind_of_order_is_decided_in_this_method": true, "net_moment_μB_per_formula_unit": 0.0, "dimensions_of_bonding": 3, "is_polar": false, "nearest_neighbours_Å": {"Nb–O": 1.97, "Fe–O": 1.99}, "neighbours": {"Fe": "6 O (4 at 1.99 and 2 at 2.10 Å)", "Nb": "6 O (4 at 1.97 and 2 at 1.99 Å) [NbO₆ octahedron, angles 79 to 101°]", "O1": "2 Nb at 1.97 Å and 1 Fe at 2.10 Å", "O2": "1 Nb at 1.99 Å and 2 Fe at 1.99 Å"}, "shortest_distances_of_other_pairs_Å": {"Fe–Nb": 3.14, "Fe–Fe": 3.87, "Nb–Nb": 3.87}, "lowest_mixture_of_other_formulas": [{"formula": "Nb2O5", "space_group": "C2/c", "share_of_atoms": 0.583, "formation_energy_eV_per_atom": -2.995, "structure_is_from": "the Materials Project"}, {"formula": "Fe2O3", "space_group": "R-3c", "share_of_atoms": 0.417, "formation_energy_eV_per_atom": -1.703, "structure_is_from": "the Materials Project"}], "energy_above_that_mixture_meV_per_atom": 25}, "measured": ["Measured on FeNbO4 (phase not stated): band gap 2.05 eV (indirect, photoelectrolysis quantum efficiency).", "Measured on NbFeO4 (alloy, Pbcn): band gap 2.08 eV (photoelectrochemical spectral response).", "Measured on NbFeO4 (P2/c): volume 10.82 Å³/atom (diffraction)."], "notes_on_the_results": {"notes": ["Through its 6 O, Fe shares edges with 4 Nb, and corners with 4 Fe (Fe–O–Fe 152°). Through its 6 O, Nb shares edges with 4 Fe, and corners with 4 Nb (Nb–O–Nb 158°).", "The crystal lies 43 meV per atom above another structure of this formula, a measured one (COD 2002235) in space group P2/c. That structure has a formation energy of −2.474 eV per atom and 10.9 Å³ per atom, and is listed with 12 atoms in its primitive cell. On its own mesh of k-points, that structure's gap is 2.7 eV in r²SCAN+U (a full calculation may find another magnetic order, and a gap that differs by about 1 eV).", "Occupations of the d shells' natural orbitals, out of 1 for each spin, with U = 2.5 eV on Fe: Fe, majority 1.00 × 2, 0.99 × 2, 0.98 and minority 0.27, 0.22, 0.10 × 3."]}, "run_times": {"relaxation_and_ground_state": ["The learned potential PET-OMat, first guess at the structure, which DFT may not use (6 atoms): 8 s on 4 vCPUs (AMD EPYC).", "r²SCAN+U single point, 9 runs: from 4 s (6 atoms, 75 k-points, light settings) to 12 s (6 atoms, 512 k-points, spin-polarised) on 4 vCPUs, summing to 68 s.", "r²SCAN+U single point (12 atoms, 300 k-points, spin-polarised): 18 s on 16 vCPUs (Intel Xeon).", "r²SCAN+U relaxation (6 atoms, 147 k-points, spin-polarised, 5 steps): 10 s on 4 vCPUs (Intel Xeon).", "r²SCAN+U relaxation (12 atoms, 72 k-points, spin-polarised, 6 steps): 9 s on 16 vCPUs (AMD EPYC).", "r²SCAN+U single point with band energies, 2 runs (12 atoms, 300 k-points, spin-polarised): 13 s (bands at 4 k-points) and 31 s (bands at 84 k-points) on 16 vCPUs (Intel Xeon).", "Together these used 25 vCPU-minutes."]}}